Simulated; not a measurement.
{"material": "Er₃Si₅ on GaSb(001)", "family": "semiconductors under one contact", "design": {"semiconductor": "GaSb", "face": "(001)", "contact": "Er3Si5"}, "name": "Er₃Si₅ on GaSb(001)", "semiconductor": "GaSb", "semiconductor_face": "(001)", "contact": "Er3Si5", "contact_structure": "AlB₂ type with ordered vacancies", "contact_space_group": "P-62m", "spin": "none, so any magnetic order is left out", "terminating_element": null, "segregated_element": null, "method": "Periodic cells of alternating semiconductor and contact, each with two interfaces and its own orientation of the contact, which takes the strain. The learned potential PET-MAD chose each cell's endings and arrangement. Our DFT code then relaxed all but the semiconductor's middle in r²SCAN (PAW, 480 eV). A barrier joins r²SCAN's Fermi level to the bulk's HSE06 band edges through the electrostatic potential in that middle, with spin–orbit coupling in the valence edge. It and the interface energy are means of the cell's two interfaces. The interface energy is against the bulk semiconductor and the strained contact, whose strain energy is the learned potential's, at the chemical potentials given, which are in the middle of any range that is left free, and against the pure element for any added atoms. That with no reservoir has each cell at the potentials that favour it least, of those that the two crystals allow. A relaxation has settled once its forces are under 0.12 eV/Å and the next step promises under 0.03 eV, or once they are under 0.35 eV/Å and two steps have gained under 0.03 eV.", "check_against_measurements": {"summary": "The calculated electron barriers were compared with 84 published values, for cleanly laid metals and a few silicides on 16 semiconductors, and their difference between two semiconductors under one contact was 0.42 eV off (root mean square), or 0.38 eV without two partly finished cases. Diamond, SiC, GaN and ZnO were then set aside, as their barriers had been 0.6 to 1.2 eV off in separate checks of changing the contact, and on the other eleven it was 0.30 eV off, against 0.58 eV for predicting none, with barriers that were 0.16 eV too low on average, and nearly 0.4 eV on ZnS, ZnTe and CdTe. The difference between two contacts on one III–V crystal was worse than predicting none, and so was that between two nitrides or other such compounds on Si or Ge. On Ge, counting a later comparison, six of the seven contacts that were calculated under 0.35 eV measure 0.49 to 0.60. The ordered alloys, InAs, GaSb, AlSb, AlP, BP, BAs, BeTe, CdSe, the polar faces of CdS, compound contacts on any of these but Si and Ge, hole barriers, interface energies and the effect of changing the face are unchecked.", "properties": {"electron barrier": {"bar": "missed, with an error in a change of 0.42 eV, against a bar of 0.40 and 1.50 for predicting no change, once two partly finished cases are counted", "least_change_taken_as_resolved": "0.45 eV"}}, "failed": {"a barrier's change between two contacts on one III–V crystal": "an error in a change of 0.22 eV, against a bar of 0.40 and 0.17 for predicting no change", "a barrier's change between two nitrides or other such compounds on Si or Ge": "an error in a change of 0.36 eV, against a bar of 0.40 and 0.26 for predicting no change"}}, "known_limit": "Where our DFT code holds a lanthanide's 4f shell in the core, it uses pslibrary's PAW files with an added f projector. That projector was set by agreement with VASP, so a repeat in VASP isn't wholly independent.", "notes": ["the 4f electrons of Er are held in the core, as for a trivalent atom", "every interface is clean and at 0 K; the search lets the outer 3 to 4 Å of each crystal mix, which for a reactive metal can take up most or all of the contact, as that may be only 11 Å thick", "the search is short and can miss the lowest arrangement, and the barriers have no image lowering or band bending", "the k-mesh is shifted to leave out the zone's centre, so states at a band's very edge aren't sampled; a negative barrier means that the Fermi level lies in the band, and its size is rough", "VASP supplied the band edges' small steps from the k-mesh to the true extrema, and the spin–orbit shift", "the learned potential was given Y in place of Er"], "caution": "Some of these results are doubtful; see the notes after them.", "electron_barrier_eV": 0.13, "hole_barrier_eV": 0.4, "hse06_band_gap_eV": 0.54, "interface_energy_J_per_m2": 0.44, "interface_energy_with_no_reservoir_J_per_m2": 0.89, "values_are": "means over the cells", "cells_without_a_result": 0, "barrier_standard_error_eV": 0.1, "barrier_standard_error_is": "from the 0.14 eV by which such a contact's cells usually scatter", "chemical_potentials_against_the_elements_eV": {"Ga": -0.23, "Sb": -0.23, "Er": -0.93, "Si": -0.56}, "cells": [{"contact_face": "(10-10)", "contact_strains_percent": [5.3, -0.3], "area_angstrom2": 112.8, "formula": "Er39Ga47Sb48Si56", "electron_barrier_eV": 0.18, "hole_barrier_eV": 0.36, "interface_energy_J_per_m2": 0.65, "k_mesh": [4, 2, 1], "largest_force_eV_per_angstrom": 0.042, "relaxation_settled": true, "thickest_mixed_layer_angstrom": 2.5, "contact_atoms": 95, "contact_atoms_over_3.6_angstrom_from_the_semiconductors": 67, "structure_from_the_learned_potential": {"lattice_angstrom": [[8.672, 0.0, 0.0], [0.0, 13.008, 0.0], [0.373, -3.448, 41.764]], "species": ["Si", "Si", "Si", "Si", "Er", "Er", "Si", "Si", "Si", "Er", "Er", "Si", "Si", "Si", "Si", "Er", "Er", "Si", "Si", "Si", "Ga", "Er", "Er", "Ga", "Ga", "Ga", "Ga", "Er", "Sb", "Sb", "Sb", "Sb", "Sb", "Sb", "Ga", "Ga", "Ga", "Ga", "Ga", "Ga", "Sb", "Sb", "Sb", "Sb", "Sb", "Sb", "Ga", "Ga", "Ga", "Ga", "Ga", "Ga", "Sb", "Sb", "Sb", "Sb", "Sb", "Sb", "Ga", "Ga", "Ga", "Ga", "Ga", "Ga", "Sb", "Sb", "Sb", "Sb", "Sb", "Sb", "Ga", "Ga", "Ga", "Ga", "Ga", "Ga", "Sb", "Sb", "Sb", "Sb", "Sb", "Sb", "Ga", "Ga", "Ga", "Ga", "Ga", "Ga", "Sb", "Sb", "Sb", "Sb", "Sb", "Sb", "Ga", "Ga", "Ga", "Ga", "Ga", "Ga", "Sb", "Sb", "Sb", "Sb", "Sb", "Sb", "Ga", "Ga", "Ga", "Ga", "Ga", "Ga", "Er", "Sb", "Sb", "Sb", "Sb", "Sb", "Er", "Sb", "Si", "Er", "Er", "Er", "Er", "Si", "Si", "Si", "Si", "Si", "Si", "Si", "Si", "Si", "Er", "Er", "Er", "Er", "Er", "Er", "Er", "Er", "Si", "Si", "Si", "Si", "Si", "Si", "Si", "Si", "Er", "Er", "Er", "Er", "Si", "Si", "Si", "Si", "Si", "Si", "Si", "Si", "Si", "Si", "Si", "Si", "Er", "Er", "Er", "Er", "Er", "Er", "Er", "Er", "Si", "Si", "Si", "Si", "Si", "Si", "Si", "Si", "Er", "Er", "Er", "Er", "Si", "Si", "Si", "Si"], "cartesian_positions_angstrom": [[4.163, 8.538, -16.497], [8.509, 7.879, -15.414], [8.483, 1.302, -15.331], [4.177, 1.366, -15.177], [6.395, 3.346, -14.983], [1.903, 3.331, -14.89], [4.173, 12.041, -14.768], [8.482, 5.504, -15.001], [8.497, 11.95, -14.846], [6.303, 9.756, -14.789], [2.039, 9.767, -14.783], [4.139, 5.297, -14.632], [4.166, 7.703, -14.207], [8.494, 8.519, -13.096], [8.516, 2.082, -13.077], [2.038, 0.184, -13.134], [6.303, 0.219, -13.116], [8.484, 4.425, -12.899], [8.544, 10.875, -12.701], [4.25, 10.866, -12.775], [3.954, 2.555, -12.81], [1.847, 6.467, -12.873], [6.434, 6.465, -12.743], [6.314, 3.187, -12.04], [2.139, 10.75, -11.41], [6.362, 10.808, -11.347], [4.09, 6.552, -10.95], [0.102, 2.23, -10.285], [2.352, 4.353, -10.187], [6.425, 8.505, -10.143], [2.136, 8.496, -10.113], [2.225, 0.035, -9.989], [6.451, 0.105, -9.95], [6.558, 4.691, -9.901], [8.605, 8.632, -8.575], [4.314, 8.665, -8.486], [0.012, 12.85, -8.424], [4.333, 0.016, -8.375], [0.227, 4.558, -8.458], [4.353, 4.342, -8.424], [4.337, 2.186, -6.887], [4.33, 6.519, -6.896], [4.332, 10.82, -6.912], [0.016, 2.186, -6.962], [0.003, 6.591, -6.873], [-0.002, 10.744, -6.91], [6.504, 10.84, -5.366], [6.504, 2.168, -5.366], [6.504, 6.504, -5.366], [2.168, 10.84, -5.366], [2.168, 2.168, -5.366], [2.168, 6.504, -5.366], [6.504, 13.008, -3.833], [6.504, 4.336, -3.833], [6.504, 8.672, -3.833], [2.168, 13.008, -3.833], [2.168, 4.336, -3.833], [2.168, 8.672, -3.833], [0.0, 8.672, -2.3], [0.0, 0.0, -2.3], [0.0, 4.336, -2.3], [4.336, 8.672, -2.3], [4.336, 0.0, -2.3], [4.336, 4.336, -2.3], [0.0, 10.84, -0.766], [0.0, 2.168, -0.766], [0.0, 6.504, -0.766], [4.336, 10.84, -0.766], [4.336, 2.168, -0.766], [4.336, 6.504, -0.766], [2.168, 6.504, 0.766], [2.168, 10.84, 0.766], [2.168, 2.168, 0.766], [6.504, 6.504, 0.766], [6.504, 10.84, 0.766], [6.504, 2.168, 0.766], [2.168, 8.672, 2.3], [2.168, 13.008, 2.3], [2.168, 4.336, 2.3], [6.504, 8.672, 2.3], [6.504, 13.008, 2.3], [6.504, 4.336, 2.3], [4.336, 4.336, 3.833], [4.336, 8.672, 3.833], [4.336, 0.0, 3.833], [0.0, 4.336, 3.833], [0.0, 8.672, 3.833], [0.0, 0.0, 3.833], [4.336, 6.504, 5.366], [4.336, 10.84, 5.366], [4.336, 2.168, 5.366], [0.0, 6.504, 5.366], [0.0, 10.84, 5.366], [0.0, 2.168, 5.366], [6.514, 2.259, 6.902], [6.494, 6.478, 6.897], [6.504, 10.756, 6.894], [2.163, 2.22, 6.936], [2.173, 6.48, 6.885], [2.164, 10.847, 6.894], [6.612, 13.002, 8.297], [2.041, 8.668, 8.347], [2.271, 13.014, 8.443], [2.136, 4.377, 8.508], [6.446, 8.584, 8.501], [6.649, 4.409, 8.552], [4.128, 8.667, 9.918], [-0.036, 12.957, 9.917], [4.372, 4.247, 9.957], [4.626, 12.953, 9.928], [0.061, 8.461, 10.139], [0.182, 4.86, 10.362], [6.621, 6.635, 11.116], [3.429, 6.435, 11.424], [0.144, 2.205, 11.436], [4.557, 10.744, 11.516], [0.114, 10.788, 11.533], [4.549, 2.131, 11.551], [2.306, 12.917, 11.704], [0.269, 7.258, 13.157], [4.853, 7.424, 13.372], [2.382, 9.604, 13.489], [6.706, 9.725, 13.54], [2.327, 3.004, 13.588], [6.734, 2.854, 13.622], [0.144, 0.531, 13.648], [0.216, 10.963, 15.131], [0.192, 4.369, 15.04], [4.527, 10.976, 15.153], [4.545, 4.279, 15.106], [4.495, 8.572, 15.372], [4.526, 1.873, 15.366], [0.151, 8.568, 15.438], [0.22, 2.02, 15.515], [6.683, 6.41, 15.446], [2.408, 6.414, 15.445], [2.336, 12.944, 15.645], [6.734, 12.942, 15.681], [6.695, 9.664, 17.265], [6.686, 3.16, 17.248], [2.361, 9.661, 17.243], [2.394, 3.164, 17.256], [0.199, 11.782, 17.396], [0.203, 5.29, 17.262], [4.524, 11.788, 17.388], [4.541, 5.284, 17.293], [0.208, 1.164, 17.771], [0.202, 7.65, 17.664], [4.534, 1.155, 17.716], [4.54, 7.647, 17.646], [6.693, 12.756, 19.272], [6.726, 6.266, 19.204], [2.373, 12.757, 19.268], [2.347, 6.269, 19.202], [0.201, 10.254, 19.258], [0.204, 3.797, 19.21], [4.531, 10.297, 19.268], [4.542, 3.774, 19.222], [0.201, 1.156, 20.783], [0.202, 7.641, 20.814], [4.535, 1.176, 20.752], [4.538, 7.753, 20.602], [0.198, 11.777, 21.147], [0.2, 5.272, 21.14], [4.533, 11.782, 21.17], [4.536, 5.38, 21.033], [6.709, 3.163, 21.206], [6.721, 9.666, 21.245], [2.363, 3.164, 21.208], [2.348, 9.664, 21.246], [6.706, 12.91, 22.958], [6.692, 6.382, 22.999], [2.364, 12.906, 22.956], [2.385, 6.383, 23.001], [0.196, 2.026, 23.039], [0.202, 8.497, 23.081], [4.532, 1.93, 23.044], [4.537, 8.554, 22.932], [0.206, 4.388, 23.41], [0.205, 10.887, 23.406], [4.538, 4.249, 23.081], [4.541, 10.933, 23.482], [6.631, 3.005, 24.994], [6.696, 9.5, 24.96], [2.434, 2.994, 24.989], [2.381, 9.509, 24.97], [0.212, 0.518, 24.899], [0.21, 6.989, 25.006], [4.519, 0.59, 25.004], [4.544, 7.388, 24.971]]}, "structure_relaxed_in_r2scan": {"lattice_angstrom": [[8.672, 0.0, 0.0], [0.0, 13.008, 0.0], [0.36, -3.434, 41.507]], "species": ["Si", "Si", "Si", "Si", "Er", "Er", "Si", "Si", "Si", "Er", "Er", "Si", "Si", "Si", "Si", "Er", "Er", "Si", "Si", "Si", "Ga", "Er", "Er", "Ga", "Ga", "Ga", "Ga", "Er", "Sb", "Sb", "Sb", "Sb", "Sb", "Sb", "Ga", "Ga", "Ga", "Ga", "Ga", "Ga", "Sb", "Sb", "Sb", "Sb", "Sb", "Sb", "Ga", "Ga", "Ga", "Ga", "Ga", "Ga", "Sb", "Sb", "Sb", "Sb", "Sb", "Sb", "Ga", "Ga", "Ga", "Ga", "Ga", "Ga", "Sb", "Sb", "Sb", "Sb", "Sb", "Sb", "Ga", "Ga", "Ga", "Ga", "Ga", "Ga", "Sb", "Sb", "Sb", "Sb", "Sb", "Sb", "Ga", "Ga", "Ga", "Ga", "Ga", "Ga", "Sb", "Sb", "Sb", "Sb", "Sb", "Sb", "Ga", "Ga", "Ga", "Ga", "Ga", "Ga", "Sb", "Sb", "Sb", "Sb", "Sb", "Sb", "Ga", "Ga", "Ga", "Ga", "Ga", "Ga", "Er", "Sb", "Sb", "Sb", "Sb", "Sb", "Er", "Sb", "Si", "Er", "Er", "Er", "Er", "Si", "Si", "Si", "Si", "Si", "Si", "Si", "Si", "Si", "Er", "Er", "Er", "Er", "Er", "Er", "Er", "Er", "Si", "Si", "Si", "Si", "Si", "Si", "Si", "Si", "Er", "Er", "Er", "Er", "Si", "Si", "Si", "Si", "Si", "Si", "Si", "Si", "Si", "Si", "Si", "Si", "Er", "Er", "Er", "Er", "Er", "Er", "Er", "Er", "Si", "Si", "Si", "Si", "Si", "Si", "Si", "Si", "Er", "Er", "Er", "Er", "Si", "Si", "Si", "Si"], "cartesian_positions_angstrom": [[4.166, 8.518, -16.391], [8.528, 7.908, -15.456], [8.497, 1.305, -15.289], [4.198, 1.392, -15.102], [6.449, 3.34, -14.923], [1.886, 3.324, -14.838], [4.202, 12.073, -14.702], [8.484, 5.534, -14.962], [8.516, 11.954, -14.787], [6.288, 9.745, -14.761], [2.074, 9.754, -14.748], [4.129, 5.214, -14.464], [4.176, 7.629, -14.102], [8.497, 8.475, -13.111], [8.551, 2.082, -13.029], [2.035, 0.201, -13.14], [6.355, 0.218, -13.137], [8.553, 4.439, -12.864], [8.552, 10.837, -12.689], [4.25, 10.87, -12.742], [3.97, 2.675, -12.796], [1.834, 6.467, -12.845], [6.454, 6.435, -12.717], [6.357, 3.229, -12.074], [2.127, 10.762, -11.417], [6.377, 10.809, -11.368], [4.093, 6.528, -10.908], [0.055, 2.233, -10.265], [2.315, 4.314, -10.245], [6.426, 8.491, -10.162], [2.13, 8.484, -10.13], [2.2, 0.062, -9.999], [6.454, 0.113, -9.965], [6.548, 4.678, -9.904], [8.601, 8.627, -8.59], [4.311, 8.678, -8.504], [0.004, 12.864, -8.398], [4.324, 0.015, -8.393], [0.224, 4.541, -8.457], [4.319, 4.328, -8.453], [4.331, 2.186, -6.886], [4.328, 6.516, -6.91], [4.33, 10.826, -6.912], [0.015, 2.188, -6.941], [0.001, 6.588, -6.875], [-0.003, 10.734, -6.908], [6.504, 10.84, -5.366], [6.504, 2.168, -5.366], [6.504, 6.504, -5.366], [2.168, 10.84, -5.366], [2.168, 2.168, -5.366], [2.168, 6.504, -5.366], [6.504, 13.008, -3.833], [6.504, 4.336, -3.833], [6.504, 8.672, -3.833], [2.168, 13.008, -3.833], [2.168, 4.336, -3.833], [2.168, 8.672, -3.833], [0.0, 8.672, -2.3], [0.0, 0.0, -2.3], [0.0, 4.336, -2.3], [4.336, 8.672, -2.3], [4.336, 0.0, -2.3], [4.336, 4.336, -2.3], [0.0, 10.84, -0.766], [0.0, 2.168, -0.766], [0.0, 6.504, -0.766], [4.336, 10.84, -0.766], [4.336, 2.168, -0.766], [4.336, 6.504, -0.766], [2.168, 6.504, 0.766], [2.168, 10.84, 0.766], [2.168, 2.168, 0.766], [6.504, 6.504, 0.766], [6.504, 10.84, 0.766], [6.504, 2.168, 0.766], [2.168, 8.672, 2.3], [2.168, 13.008, 2.3], [2.168, 4.336, 2.3], [6.504, 8.672, 2.3], [6.504, 13.008, 2.3], [6.504, 4.336, 2.3], [4.336, 4.336, 3.833], [4.336, 8.672, 3.833], [4.336, 0.0, 3.833], [0.0, 4.336, 3.833], [0.0, 8.672, 3.833], [0.0, 0.0, 3.833], [4.336, 6.504, 5.366], [4.336, 10.84, 5.366], [4.336, 2.168, 5.366], [0.0, 6.504, 5.366], [0.0, 10.84, 5.366], [0.0, 2.168, 5.366], [6.509, 2.268, 6.916], [6.492, 6.487, 6.919], [6.499, 10.78, 6.906], [2.166, 2.231, 6.951], [2.176, 6.486, 6.893], [2.17, 10.88, 6.894], [6.586, 13.015, 8.338], [2.085, 8.692, 8.337], [2.259, 13.032, 8.472], [2.134, 4.392, 8.541], [6.503, 8.626, 8.498], [6.649, 4.397, 8.566], [4.189, 8.698, 9.922], [-0.049, 12.918, 9.959], [4.378, 4.268, 10.019], [4.595, 12.975, 9.992], [0.146, 8.354, 10.112], [0.175, 4.92, 10.374], [6.719, 6.728, 11.24], [3.511, 6.515, 11.463], [0.121, 2.181, 11.527], [4.535, 10.76, 11.598], [0.117, 10.714, 11.574], [4.515, 2.143, 11.635], [2.248, 12.906, 11.749], [0.313, 7.298, 13.27], [5.009, 7.401, 13.418], [2.372, 9.618, 13.579], [6.709, 9.76, 13.613], [2.299, 2.9, 13.698], [6.73, 2.819, 13.701], [0.136, 0.49, 13.714], [0.235, 10.948, 15.166], [0.185, 4.363, 15.045], [4.532, 10.952, 15.204], [4.537, 4.244, 15.134], [4.483, 8.534, 15.374], [4.526, 1.823, 15.37], [0.142, 8.565, 15.51], [0.213, 2.008, 15.552], [6.689, 6.415, 15.564], [2.399, 6.412, 15.547], [2.328, 12.951, 15.739], [6.748, 12.943, 15.758], [6.682, 9.658, 17.259], [6.686, 3.167, 17.229], [2.365, 9.638, 17.24], [2.396, 3.166, 17.244], [0.202, 11.778, 17.411], [0.204, 5.283, 17.273], [4.523, 11.778, 17.415], [4.54, 5.255, 17.296], [0.201, 1.161, 17.798], [0.204, 7.637, 17.705], [4.528, 1.153, 17.722], [4.546, 7.616, 17.626], [6.695, 12.707, 19.243], [6.735, 6.211, 19.18], [2.375, 12.705, 19.244], [2.347, 6.21, 19.176], [0.195, 10.232, 19.224], [0.204, 3.797, 19.175], [4.529, 10.253, 19.245], [4.539, 3.736, 19.175], [0.202, 1.139, 20.7], [0.208, 7.628, 20.73], [4.534, 1.134, 20.678], [4.54, 7.72, 20.573], [0.205, 11.761, 21.081], [0.205, 5.254, 21.084], [4.539, 11.746, 21.117], [4.538, 5.34, 20.946], [6.705, 3.161, 21.162], [6.734, 9.67, 21.194], [2.37, 3.166, 21.163], [2.342, 9.665, 21.195], [6.709, 12.917, 22.827], [6.66, 6.363, 22.898], [2.37, 12.909, 22.828], [2.42, 6.37, 22.912], [0.199, 2.022, 22.943], [0.209, 8.498, 22.962], [4.53, 1.914, 22.948], [4.542, 8.587, 22.832], [0.201, 4.386, 23.331], [0.205, 10.89, 23.327], [4.542, 4.222, 22.964], [4.54, 10.967, 23.431], [6.578, 3.008, 24.851], [6.697, 9.446, 24.815], [2.477, 2.988, 24.842], [2.391, 9.472, 24.835], [0.216, 0.459, 24.746], [0.208, 7.009, 24.842], [4.526, 0.552, 24.888], [4.544, 7.379, 24.829]]}}, {"contact_face": "(10-10)", "contact_strains_percent": [-0.7, -6.0], "area_angstrom2": 75.2, "formula": "Er28Ga29Sb32Si39", "electron_barrier_eV": 0.09, "hole_barrier_eV": 0.45, "interface_energy_J_per_m2": 0.23, "rough_electron_barriers_at_the_semiconductors_upper_and_lower_faces_from_the_field_in_its_middle_eV": [0.24, -0.07], "k_mesh": [4, 2, 1], "largest_force_eV_per_angstrom": 0.075, "relaxation_settled": true, "thickest_mixed_layer_angstrom": 0.1, "contact_atoms": 67, "contact_atoms_over_3.6_angstrom_from_the_semiconductors": 49, "structure_from_the_learned_potential": {"lattice_angstrom": [[4.336, 4.336, 0.0], [-8.672, 8.672, 0.0], [4.251, -1.956, 41.241]], "species": ["Si", "Si", "Si", "Si", "Si", "Er", "Er", "Er", "Si", "Si", "Si", "Er", "Er", "Sb", "Sb", "Er", "Sb", "Sb", "Ga", "Ga", "Ga", "Ga", "Sb", "Sb", "Sb", "Sb", "Ga", "Ga", "Ga", "Ga", "Sb", "Sb", "Sb", "Sb", "Ga", "Ga", "Ga", "Ga", "Sb", "Sb", "Sb", "Sb", "Ga", "Ga", "Ga", "Ga", "Sb", "Sb", "Sb", "Sb", "Ga", "Ga", "Ga", "Ga", "Sb", "Sb", "Sb", "Sb", "Ga", "Ga", "Ga", "Ga", "Sb", "Sb", "Sb", "Sb", "Ga", "Ga", "Ga", "Ga", "Sb", "Sb", "Sb", "Sb", "Si", "Ga", "Er", "Er", "Er", "Er", "Si", "Si", "Si", "Si", "Si", "Si", "Er", "Er", "Er", "Er", "Er", "Er", "Si", "Si", "Si", "Si", "Si", "Si", "Er", "Er", "Er", "Si", "Si", "Si", "Si", "Si", "Si", "Si", "Si", "Si", "Er", "Er", "Er", "Er", "Er", "Er", "Si", "Si", "Si", "Si", "Si", "Si", "Er", "Er", "Er", "Si", "Si", "Si"], "cartesian_positions_angstrom": [[-0.757, 5.612, -15.041], [-3.705, 8.663, -15.394], [1.727, 2.176, -13.612], [0.07, 0.478, -13.467], [-6.185, 6.654, -13.384], [1.529, 4.978, -13.293], [-1.586, 8.069, -13.369], [-4.486, 10.937, -11.856], [-4.569, 8.325, -13.272], [-1.371, 5.18, -12.701], [-3.052, 3.53, -12.717], [-0.224, 2.415, -11.347], [-4.064, 6.223, -11.319], [-6.498, 8.683, -10.44], [2.21, 4.307, -10.161], [-0.024, 6.51, -10.426], [-2.217, 8.748, -10.184], [-2.166, 4.319, -9.704], [-4.496, 8.718, -8.607], [-8.492, 8.632, -8.598], [0.173, 4.255, -8.3], [-0.188, 8.757, -8.32], [0.019, 2.063, -6.906], [0.001, 6.511, -6.881], [-4.355, 6.609, -6.914], [-4.337, 10.841, -6.966], [-6.504, 6.504, -5.366], [2.168, 2.168, -5.366], [-2.168, 2.168, -5.366], [-2.168, 6.504, -5.366], [-6.504, 8.672, -3.833], [2.168, 4.336, -3.833], [-2.168, 4.336, -3.833], [-2.168, 8.672, -3.833], [-4.336, 4.336, -2.3], [-4.336, 8.672, -2.3], [0.0, 0.0, -2.3], [0.0, 4.336, -2.3], [-4.336, 6.504, -0.766], [-4.336, 10.84, -0.766], [0.0, 2.168, -0.766], [0.0, 6.504, -0.766], [-2.168, 2.168, 0.766], [-2.168, 6.504, 0.766], [-6.504, 6.504, 0.766], [2.168, 2.168, 0.766], [-2.168, 4.336, 2.3], [-2.168, 8.672, 2.3], [-6.504, 8.672, 2.3], [2.168, 4.336, 2.3], [0.0, 0.0, 3.833], [0.0, 4.336, 3.833], [-4.336, 4.336, 3.833], [-4.336, 8.672, 3.833], [0.0, 2.168, 5.366], [0.0, 6.504, 5.366], [-4.336, 6.504, 5.366], [-4.336, 10.84, 5.366], [-6.505, 6.451, 6.903], [2.166, 2.163, 6.889], [-2.164, 2.212, 6.901], [-2.17, 6.508, 6.9], [-6.469, 8.641, 8.391], [2.141, 4.358, 8.394], [-2.192, 4.376, 8.478], [-2.158, 8.63, 8.488], [-4.326, 12.973, 9.84], [0.008, 4.531, 9.964], [-4.356, 8.5, 9.991], [-0.007, 8.676, 10.078], [0.019, 2.217, 11.294], [-4.379, 10.78, 11.359], [-4.317, 6.463, 11.732], [0.011, 6.542, 11.761], [-2.013, 2.118, 13.013], [-6.569, 6.639, 13.235], [-0.014, 0.046, 13.33], [0.65, 3.859, 13.884], [-5.104, 9.365, 13.964], [-2.218, 6.646, 13.993], [-2.767, 8.965, 15.561], [2.973, 3.117, 15.545], [1.282, 1.5, 15.606], [0.029, 6.066, 15.664], [-1.586, 4.419, 15.682], [-4.378, 7.304, 15.867], [-1.502, 1.634, 16.03], [-4.36, 4.528, 16.125], [-7.201, 7.382, 16.146], [-2.176, 6.654, 17.87], [-5.068, 9.571, 17.697], [0.68, 3.791, 17.728], [0.642, 6.61, 17.877], [-2.24, 9.501, 17.926], [3.524, 3.73, 17.865], [-2.1, 3.871, 18.015], [-4.956, 6.807, 18.206], [0.827, 1.016, 18.079], [-0.139, 8.811, 19.853], [-3.014, 11.652, 19.834], [2.839, 5.843, 19.794], [-0.076, 5.889, 19.956], [-3.331, 8.483, 19.872], [2.506, 2.694, 19.822], [-1.704, 4.276, 20.384], [-4.968, 6.819, 21.526], [0.856, 1.061, 21.362], [1.002, 6.916, 21.855], [-2.268, 9.546, 21.792], [3.566, 3.779, 21.76], [-2.165, 6.691, 21.894], [-5.102, 9.595, 21.981], [0.716, 3.817, 21.895], [-4.415, 4.497, 23.746], [-7.302, 7.421, 23.792], [-1.499, 1.556, 23.992], [-1.683, 4.274, 23.32], [-4.489, 7.325, 23.848], [1.267, 1.526, 23.798], [-0.068, 5.895, 23.778], [-2.866, 8.962, 24.019], [2.892, 3.101, 23.954], [-2.325, 6.716, 25.712], [-5.04, 9.442, 25.887], [0.649, 3.807, 25.985], [-2.155, 3.907, 25.655], [-5.511, 6.076, 25.931], [0.78, 0.976, 26.16]]}, "structure_relaxed_in_r2scan": {"lattice_angstrom": [[4.336, 4.336, 0.0], [-8.672, 8.672, 0.0], [4.324, -1.98, 40.962]], "species": ["Si", "Si", "Si", "Si", "Si", "Er", "Er", "Er", "Si", "Si", "Si", "Er", "Er", "Sb", "Sb", "Er", "Sb", "Sb", "Ga", "Ga", "Ga", "Ga", "Sb", "Sb", "Sb", "Sb", "Ga", "Ga", "Ga", "Ga", "Sb", "Sb", "Sb", "Sb", "Ga", "Ga", "Ga", "Ga", "Sb", "Sb", "Sb", "Sb", "Ga", "Ga", "Ga", "Ga", "Sb", "Sb", "Sb", "Sb", "Ga", "Ga", "Ga", "Ga", "Sb", "Sb", "Sb", "Sb", "Ga", "Ga", "Ga", "Ga", "Sb", "Sb", "Sb", "Sb", "Ga", "Ga", "Ga", "Ga", "Sb", "Sb", "Sb", "Sb", "Si", "Ga", "Er", "Er", "Er", "Er", "Si", "Si", "Si", "Si", "Si", "Si", "Er", "Er", "Er", "Er", "Er", "Er", "Si", "Si", "Si", "Si", "Si", "Si", "Er", "Er", "Er", "Si", "Si", "Si", "Si", "Si", "Si", "Si", "Si", "Si", "Er", "Er", "Er", "Er", "Er", "Er", "Si", "Si", "Si", "Si", "Si", "Si", "Er", "Er", "Er", "Si", "Si", "Si"], "cartesian_positions_angstrom": [[-0.841, 5.646, -14.954], [-3.781, 8.684, -15.246], [1.592, 2.28, -13.68], [-0.008, 0.562, -13.364], [-6.212, 6.603, -13.2], [1.449, 5.044, -13.294], [-1.595, 8.037, -13.321], [-4.673, 10.948, -12.126], [-4.538, 8.228, -13.088], [-1.38, 5.173, -12.62], [-3.088, 3.543, -12.684], [-0.23, 2.476, -11.376], [-4.019, 6.148, -11.249], [-6.473, 8.673, -10.431], [2.218, 4.329, -10.208], [-0.008, 6.496, -10.43], [-2.176, 8.683, -10.154], [-2.138, 4.282, -9.715], [-4.466, 8.734, -8.62], [-8.511, 8.642, -8.626], [0.202, 4.256, -8.31], [-0.165, 8.722, -8.295], [0.021, 2.064, -6.898], [0.009, 6.491, -6.859], [-4.351, 6.608, -6.916], [-4.335, 10.849, -6.969], [-6.504, 6.504, -5.366], [2.168, 2.168, -5.366], [-2.168, 2.168, -5.366], [-2.168, 6.504, -5.366], [-6.504, 8.672, -3.833], [2.168, 4.336, -3.833], [-2.168, 4.336, -3.833], [-2.168, 8.672, -3.833], [-4.336, 4.336, -2.3], [-4.336, 8.672, -2.3], [0.0, 0.0, -2.3], [0.0, 4.336, -2.3], [-4.336, 6.504, -0.766], [-4.336, 10.84, -0.766], [0.0, 2.168, -0.766], [0.0, 6.504, -0.766], [-2.168, 2.168, 0.766], [-2.168, 6.504, 0.766], [-6.504, 6.504, 0.766], [2.168, 2.168, 0.766], [-2.168, 4.336, 2.3], [-2.168, 8.672, 2.3], [-6.504, 8.672, 2.3], [2.168, 4.336, 2.3], [0.0, 0.0, 3.833], [0.0, 4.336, 3.833], [-4.336, 4.336, 3.833], [-4.336, 8.672, 3.833], [0.0, 2.168, 5.366], [0.0, 6.504, 5.366], [-4.336, 6.504, 5.366], [-4.336, 10.84, 5.366], [-6.504, 6.455, 6.914], [2.165, 2.163, 6.907], [-2.169, 2.204, 6.919], [-2.168, 6.507, 6.918], [-6.462, 8.636, 8.409], [2.122, 4.354, 8.422], [-2.205, 4.37, 8.492], [-2.135, 8.638, 8.5], [-4.332, 12.982, 9.846], [-0.021, 4.524, 10.015], [-4.332, 8.503, 10.012], [0.002, 8.69, 10.139], [-0.012, 2.185, 11.345], [-4.424, 10.8, 11.371], [-4.333, 6.488, 11.797], [-0.005, 6.539, 11.822], [-2.044, 1.99, 13.056], [-6.618, 6.656, 13.201], [-0.023, 0.016, 13.36], [0.645, 3.811, 13.922], [-5.12, 9.352, 13.983], [-2.229, 6.673, 14.057], [-2.785, 8.953, 15.62], [2.948, 3.115, 15.527], [1.293, 1.48, 15.602], [0.04, 6.076, 15.658], [-1.587, 4.443, 15.708], [-4.402, 7.287, 15.888], [-1.496, 1.636, 16.074], [-4.362, 4.54, 16.229], [-7.202, 7.374, 16.191], [-2.178, 6.657, 17.88], [-5.058, 9.574, 17.658], [0.688, 3.777, 17.672], [0.644, 6.607, 17.894], [-2.228, 9.51, 17.949], [3.532, 3.732, 17.854], [-2.098, 3.871, 18.06], [-4.952, 6.809, 18.254], [0.829, 1.004, 18.119], [-0.126, 8.782, 19.856], [-3.024, 11.612, 19.824], [2.806, 5.845, 19.771], [-0.092, 5.869, 19.934], [-3.262, 8.562, 19.873], [2.585, 2.756, 19.8], [-1.714, 4.254, 20.425], [-4.959, 6.836, 21.408], [0.916, 1.088, 21.146], [0.996, 6.911, 21.8], [-2.234, 9.554, 21.805], [3.611, 3.823, 21.71], [-2.178, 6.711, 21.846], [-5.074, 9.61, 21.918], [0.747, 3.806, 21.826], [-4.396, 4.493, 23.687], [-7.294, 7.428, 23.72], [-1.509, 1.549, 23.881], [-1.671, 4.263, 23.223], [-4.442, 7.352, 23.689], [1.25, 1.515, 23.59], [-0.084, 5.9, 23.666], [-2.825, 8.974, 24.032], [2.873, 3.079, 23.8], [-2.305, 6.659, 25.638], [-5.125, 9.475, 25.708], [0.636, 3.827, 25.773], [-2.158, 3.892, 25.532], [-5.4, 6.298, 25.679], [0.744, 1.0, 25.931]]}}], "notes_on_the_results": {"notes": ["at electron barriers under 0.20 eV the Fermi level is inside r²SCAN's own conduction band, whose electrons may hold the barrier up", "in 1 of its 2 cells the two crystals have mixed, so the interface isn't abrupt: the barrier there is that of the mixed layer found, and not of the contact's own crystal and face, and the interface energy includes the heat of that reaction, as far as this thin cell and short search let it go", "the search could add or remove atoms at the chemical potentials given, as if from a reservoir, and the interface energy includes what that gained; had the two crystals been their only source, with pure elements left over, the same cells would give 0.89 J/m², or less if those elements reacted in turn", "the calculated gap is 0.2 to 0.4 eV narrower than the measured one"]}, "run_times": ["structure search with the learned potential PET-MAD, 2 runs (128 to 190 atoms): 629 to 699 s each on 16 vCPUs (AMD EPYC, Intel Xeon).", "r²SCAN relaxation in our DFT code (190 atoms): 289 s on 60 vCPUs (AMD EPYC).", "r²SCAN single point in our DFT code (190 atoms): 697 s on 60 vCPUs (Intel Xeon).", "r²SCAN relaxation in our DFT code (128 atoms): 259 s on 16 vCPUs (Intel Xeon).", "r²SCAN single point in our DFT code (128 atoms): 96 s on 16 vCPUs (AMD EPYC)."]}